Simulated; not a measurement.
{"formula": "ZrO2", "space_group": "Pbca", "property": "Seebeck coefficient against doping and temperature", "of": {"carriers": "holes"}, "method": {"name": "Boltzmann equation at a constant relaxation time, on HSE06's bands with spin–orbit coupling, as our own script fitted them to its levels and r²SCAN's", "program": "The DFT code and BoltzTraP2 26.3.1", "known_error": "In our only tests with gaps over 1 eV in r²SCAN, on three oxides and TiCoSb, whose gaps reach 2.2 eV, it fell short of all 14 measured coefficients, typically by a third. Our checks add no k-points between the lines that a note describes, so a value can occasionally be off by several times what they show, above all where many bands cross near an edge, as in a supercell."}, "notes": ["Each mass is that of one parabolic band with as many holes and the same conductivity or Seebeck coefficient.", "While one sign of carrier conducts, the coefficient depends on how the relaxation time changes with energy, and not on its length. The second set of values has scattering in proportion to the density of states, which in doped crystals missed measurements by more, nearly always falling short, and sometimes had the wrong sign.", "Doping only moves the Fermi level in the static crystal's bands, which is crude at 10²¹ per cm³. Phonon drag and polarons are left out, and whether the crystal can be so doped or so heated isn't calculated.", "The remaining notes are on the crystal's structure and ground state.", "A crystal with this formula and space group has been made, but this one began from another, predicted structure, and needn't have the same arrangement of atoms.", "The gap in r²SCAN is typically 20 to 30% too narrow, by our tests."], "caution": "Some of these results are doubtful; see the notes after them.", "structure": {"cell": {"a": 5.206, "b": 5.327, "c": 10.224}, "sites": [["Zr", "8c", 0.0413, 0.1583, 0.1381], ["O", "8c", 0.1721, 0.6636, 0.5322], ["O", "8c", 0.2481, 0.5877, 0.7751]], "relaxed_in": "r²SCAN", "starting_structure": "a calculated one from the Alexandria database"}, "values": {"net_doping_per_cm3": [1e+18, 1e+19, 1e+20, 1e+21], "seebeck_coefficient_microvolt_per_K": {"300 K": [679, 481, 285, 98], "600 K": [742, 544, 346, 147], "900 K": [775, 577, 378, 180]}, "seebeck_coefficient_with_scattering_by_density_of_states_microvolt_per_K": {"300 K": [644, 446, 257, 97], "600 K": [729, 531, 334, 140], "900 K": [759, 561, 362, 162]}, "seebeck_coefficient_by_axis_microvolt_per_K": {"a": {"300 K": [684, 486, 289, 95], "600 K": [741, 542, 344, 144], "900 K": [771, 573, 374, 175]}, "b": {"300 K": [682, 484, 289, 104], "600 K": [749, 550, 352, 153], "900 K": [778, 580, 381, 180]}, "c": {"300 K": [608, 410, 215, 55], "600 K": [693, 495, 299, 131], "900 K": [805, 607, 413, 259]}}, "conductivity_over_relaxation_time_1e18_per_ohm_m_s": {"300 K": [0.01, 0.1, 1.0, 11], "600 K": [0.011, 0.11, 1.1, 11], "900 K": [0.011, 0.11, 1.1, 10]}, "conductivity_over_relaxation_time_by_axis_1e18_per_ohm_m_s": {"a": {"300 K": [0.017, 0.17, 1.8, 19], "600 K": [0.018, 0.18, 1.8, 18], "900 K": [0.018, 0.18, 1.8, 17]}, "b": {"300 K": [0.012, 0.12, 1.2, 13], "600 K": [0.013, 0.13, 1.3, 14], "900 K": [0.013, 0.13, 1.3, 13]}, "c": {"300 K": [0.0018, 0.018, 0.16, 0.86], "600 K": [0.0011, 0.011, 0.1, 0.79], "900 K": [0.00099, 0.0099, 0.098, 0.92]}}, "fermi_level_below_the_valence_band_top_eV": {"300 K": [-0.14, -0.08, -0.01, 0.09], "600 K": [-0.32, -0.2, -0.08, 0.07], "900 K": [-0.53, -0.35, -0.17, 0.05]}, "conductivity_mass_in_electron_masses": {"300 K": [2.7, 2.7, 2.7, 2.5], "600 K": [2.6, 2.6, 2.6, 2.6], "900 K": [2.7, 2.7, 2.7, 2.7]}, "seebeck_mass_in_electron_masses": {"300 K": [4.2, 4.2, 4.2, 3.5], "600 K": [3.4, 3.4, 3.4, 3.0], "900 K": [3.0, 3.0, 2.9, 2.7]}, "highest_power_factor_over_relaxation_time_1e10_W_per_m_K2_s": {"300 K": 13, "600 K": 24, "900 K": 34}, "doping_at_that_power_factor_per_cm3": {"300 K": 5e+20, "600 K": 8e+20, "900 K": 1e+21}, "seebeck_coefficient_at_that_power_factor_microvolt_per_K": {"300 K": 159, "600 K": 170, "900 K": 180}, "gap_of_these_bands_eV": 5.17}, "ground_state": {"method": "r²SCAN", "program": "dft", "energy_above_hull_meV_per_atom": 9, "magnetic_order": "none"}, "notes_on_the_results": {"notes": ["The bands are r²SCAN's, corrected by a fit to HSE06's own levels at 38 k-points. Near the edges the fit misses a point that is left out of it by about 1 meV, on average.", "The bands have a gap of 5.17 eV, against a gap of 4.11 eV in r²SCAN with spin–orbit coupling.", "Within 0.3 eV of their top, the valence bands have maxima at Γ (one valley) and at the zone-boundary point k = (0, 0, 0.5) (one valley, 0.04 eV lower). Here k is in the reciprocal axes of the conventional cell. Valleys with a barrier of under 15 meV between them count as one. Where two bands cross, the interpolation can make the crossing look like a valley.", "The sums count the calculated bands' states within 1.2 eV of the band edges, with BoltzTraP2's limit on the Fermi function's argument (fd._FD_XMAX) set to 60. For the second set, our script finds the mean squared velocity at each energy in bins of 0.005 meV, on up to eight randomly shifted k-meshes.", "BoltzTraP2 interpolated the bands from 315 k-points that symmetry leaves distinct, and misses further points near the edges by about 1 meV. The crystal's lattice planes lie up to 10.2 Å apart, so each k-point near a band edge was put on a line of 12 across the zone, at right angles to those planes. As a check, the sums were repeated with lines of half as many, and with a Fourier series that is smoother from one line to the next, each time with other random shifts. That changes the given tables of Seebeck coefficients and conductivities by 5% or less, with a coefficient's size taken as at least 86 μV/K and at most 500.", "The values without an axis are for grains of all orientations side by side. It can conduct under 5% as well along c as it does at best, so the coefficient there is of little use.", "The highest power factor is sought among the dopings of 10¹⁷ to 10²¹ per cm³ that give the coefficient the carriers' own sign, and leave the Fermi level within 0.5 eV of the gap. At 900 K it is still rising at one of those limits.", "The remaining notes are on the crystal's structure and ground state.", "The crystal lies 9 meV per atom above another structure of this formula, a measured one (COD 2300296) in space group P2_1/c."]}, "run_times": {"this_property": ["r²SCAN+SOC single point with band energies, 7 runs (24 atoms, 36 k-points): from 10 s (bands at 5 k-points) to 28 s (bands at 39 k-points) on 16 vCPUs (Intel Xeon), summing to 2.2 min.", "Gaussian-process model of a hybrid's correction to the bands, 3 runs: 2 to 3 s each on 4 vCPUs (Intel Xeon), summing to 7 s.", "HSE06+SOC single point with band energies, 4 runs (24 atoms, 18 k-points, light settings): from 63 s (bands at 6 k-points) to 2.1 min (bands at 9 k-points) on 32 vCPUs, summing to 6.7 min.", "r²SCAN+SOC single point with band energies, 3 runs (24 atoms, 36 k-points): from 45 s to 3.1 min (both of those: bands at 72 k-points) on 16 vCPUs (Intel Xeon), summing to 5.9 min.", "BoltzTraP2, band interpolation and Boltzmann transport, 3 runs (24 atoms, 20 bands): from 21 s (315 irreducible k-points) to 25 s (212 irreducible k-points) on 4 vCPUs (Intel Xeon), summing to 71 s.", "BoltzTraP2, band interpolation and search for valleys (24 atoms, 20 bands, 106 irreducible k-points): 2 s on 4 vCPUs (Intel Xeon).", "Together these used 5.8 vCPU-hours."]}}